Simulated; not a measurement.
{"formula": "KNa3Cu2As2", "space_group": "Pm", "property": "Bader charges", "method": {"name": "r²SCAN, with Bader's analysis of the density", "program": "our DFT code", "known_error": "In our tests on over 100 crystals, our DFT code's and VASP's mean charges of an element differed by 0.01 e in the median, and by about 0.3 e at most, in perchlorates, where our DFT code's match a calculation with all the electrons."}, "notes": ["A Bader charge is not an oxidation state: in a salt it's usually smaller, and in an alloy it also counts how the atoms share the space.", "Our own script averages the atoms' charges, and gives any maximum of the density on a bond between two like atoms of a non-metal or metalloid to those atoms."], "values": {"mean_charges_e": {"K": 0.71, "Na": 0.81, "Cu": -0.16, "As": -1.41}, "mean_basin_volumes_Å3": {"K": 20.6, "Na": 10.8, "Cu": 22.9, "As": 40.9}}, "structure": {"cell": {"a": 5.634, "b": 5.35, "c": 6.162, "beta": 103.39}, "sites": [["K", "1a", 0, 0, 0], ["Na", "1a", 0.3632, 0, 0.6686], ["Na", "1b", 0.0921, 0.5, 0.3613], ["Na", "1b", 0.7348, 0.5, 0.6825], ["Cu", "2c", 0.556, 0.2532, 0.1878], ["As", "1a", 0.7969, 0, 0.4581], ["As", "1b", 0.3145, 0.5, 0.9133]], "relaxed_in": "r²SCAN", "starting_structure": "a calculated one from the Open Quantum Materials Database"}, "ground_state": {"method": "r²SCAN", "program": "our DFT code", "energy_above_hull_meV_per_atom": 24, "magnetic_order": "none"}, "notes_on_the_results": {"notes": ["The remaining notes are on the crystal's structure and ground state.", "At its size, the gap in r²SCAN is typically 20 to 40% too narrow, by our tests, and can be under half the real one."]}, "run_times": {"this_property": ["Our DFT code, r²SCAN single point with Bader charges (8 atoms, 200 k-points): 55 s on 4 vCPUs (Intel Xeon)."]}}